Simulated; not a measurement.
{"formula": "Ca2LaNi", "space_group": "Cmcm", "property": "Bader charges", "method": {"name": "r²SCAN, with Bader's analysis of the density", "program": "our DFT code", "known_error": "In our tests on over 100 crystals, our DFT code's and VASP's mean charges of an element differed by 0.01 e in the median, and by about 0.3 e at most, in perchlorates, where our DFT code's match a calculation with all the electrons."}, "notes": ["A Bader charge is not an oxidation state: in a salt it's usually smaller, and in an alloy it also counts how the atoms share the space.", "Our own script averages the atoms' charges, and gives any maximum of the density on a bond between two like atoms of a non-metal or metalloid to those atoms.", "Electrons between the atoms, as in an electride, count as an atom's unless the density has a maximum there."], "caution": "The crystal's structure or ground state is in some doubt; see the notes after the results.", "structure": {"cell": {"a": 3.824, "b": 12.923, "c": 10.165}, "sites": [["Ca", "8f", 0, 0.1442, 0.0733], ["La", "4c", 0, 0.4042, 0.25], ["Ni", "4c", 0, 0.7652, 0.25]], "relaxed_in": "r²SCAN", "starting_structure": "a calculated one from the Alexandria database"}, "values": {"mean_charges_e": {"Ca": 1.12, "La": 0.11, "Ni": -2.19}, "mean_basin_volumes_Å3": {"Ca": 19.8, "La": 44.3, "Ni": 38.6}, "electrons_outside_the_atoms_per_formula_unit": 0.16}, "ground_state": {"method": "r²SCAN", "program": "our DFT code", "energy_above_hull_meV_per_atom": 53, "magnetic_order": "ferromagnetic", "kind_of_order_is_decided_in_this_method": false}, "notes_on_the_results": {"notes": ["The density has maxima away from the nuclei, whose 0.16 electrons per formula unit belong to no atom.", "The basins leave out 2% of the cell, where the density is under 0.001 electrons per bohr³ or belongs to no atom.", "The remaining notes are on the crystal's structure and ground state.", "The magnetic order is undecided, since a rougher run with opposed spins, which are slight within the atomic spheres, ended near or below parallel spins and wasn't followed up. DFT often gives a metal weak moments that the real one lacks, so this one's may not be real."]}, "run_times": {"this_property": ["Our DFT code, r²SCAN single point with Bader charges (8 atoms, 432 k-points, spin-polarised): 56 s on 16 vCPUs (AMD EPYC)."]}}